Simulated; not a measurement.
{"formula": "Ca2ZnPtO6", "space_group": "P2_1/c", "property": "band gap", "method": {"name": "HSE06, without phonons or spin–orbit coupling", "program": "dft", "known_error": "In our one test on a magnet of a 4d or 5d metal HSE06's gap was about 2 eV wider than the measured one, and in 44 magnetic insulators of 3d metals it missed by 0.7 eV on average."}, "notes": ["The least direct gap is taken within one spin.", "HSE06's band edges were sought on its k-mesh, at points where the ground state's bands lie at or near their edges, and where its own levels pointed to a narrower gap. So a place that symmetry doesn't fix is usually taken from those bands, and is only rough.", "HSE06 with spin–orbit coupling isn't set up here for magnets.", "Spin–orbit coupling, which is left out, may change this gap.", "Coordinates of k are in the reciprocal axes of the conventional cell.", "The remaining notes are on the crystal's structure and ground state.", "Without a U, r²SCAN can turn an insulating oxide or halide with moments into a metal.", "The magnetic orders were compared without spin–orbit coupling, which is strong on Pt, and can change which is lowest.", "r²SCAN can give a metal moments that are too large, or that the real one lacks, and can choose the wrong order."], "caution": "Some of these results are doubtful; see the notes after them.", "values": {"band_gap_eV": 0.2, "gap_type": "indirect", "valence_top_at": "near k = (0.38, 0.37, −0.13)", "conduction_bottom_at": "zone-boundary point k = (0.5, 0, 0)", "least_direct_gap_eV": 0.5, "least_direct_gap_at": "near k = (0.39, 0.39, −0.23)", "band_gap_with_spin_orbit_eV": null, "sizes_of_the_largest_moments_within_atomic_spheres_μB": {"Pt": 0.64, "O": 0.19}}, "structure": {"cell": {"a": 5.393, "b": 5.614, "c": 9.351, "beta": 125.09}, "sites": [["Ca", "4e", 0.233, 0.0631, 0.7482], ["Zn", "2a", 0, 0, 0], ["Pt", "2d", 0.5, 0, 0.5], ["O", "4e", 0.1554, 0.1922, 0.4512], ["O", "4e", 0.2603, 0.7094, 0.4469], ["O", "4e", 0.354, 0.0313, 0.2547]], "relaxed_in": "r²SCAN", "starting_structure": "a calculated one from the Alexandria database"}, "ground_state": {"method": "r²SCAN", "program": "dft", "energy_above_hull_meV_per_atom": 78, "band_gap_eV": 0.0, "band_gap_with_spin_orbit_eV": 0.0, "magnetic_order": "ferromagnetic"}, "notes_on_the_results": {"notes": ["Both edges belong to the minority spin.", "HSE06 can hold up moments and open a false gap in a compound of a 4d or 5d metal that is really a metal, as many ruthenates and molybdates are.", "The remaining notes are on the crystal's structure and ground state.", "By the formula's charges, its Pt has four 5d electrons, and in an octahedron spin–orbit coupling usually leaves such an ion with no moment (J = 0). So the real crystal may well have no moments on Pt, and no order of them. In our tests K₂OsBr₆ and Ba₂YIrO₆ kept their moments even with the coupling, though both are really non-magnetic (Warzanowski et al., doi:10.1103/PhysRevB.108.125120, 2023; and Hammerath et al., arXiv:1707.06027, 2017).", "Spin–orbit coupling takes the ground state's largest spin moment from 0.56 to 0.37 μB."]}, "run_times": {"this_property": ["HSE06 single point with band energies, 4 runs (20 atoms, 64 k-points, spin-polarised): from 2.8 min (bands at 7 k-points) to 3.6 min (bands at 16 k-points) on 16 vCPUs (AMD EPYC), summing to 13 min.", "PBEsol+U single point (20 atoms, 12 k-points, spin-polarised): 16 s on 4 vCPUs (AMD EPYC).", "HSE06 single point (20 atoms, 64 k-points, spin-polarised): 2.8 min on 16 vCPUs (AMD EPYC).", "Together these used 4.1 vCPU-hours."]}}